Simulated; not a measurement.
{"formula": "CuAlAsO", "space_group": "P4/nmm", "property": "band gap", "method": {"name": "HSE06, without phonons or spin–orbit coupling", "program": "dft", "known_error": "In our tests HSE06 closed several narrow gaps, of up to 0.3 eV, and an optical one of 0.75 eV. A zero can also be false where the real crystal has a lower symmetry."}, "notes": ["The calculation keeps the crystal's symmetry, so it could miss a gap that needs orbitals or charges to order, or atoms to pair."], "values": {"band_gap_eV": 0.0}, "structure": {"origin_choice": 2, "cell": {"a": 3.447, "c": 9.11}, "sites": [["Cu", "2a", 0.75, 0.25, 0], ["Al", "2c", 0.25, 0.25, 0.4102], ["As", "2c", 0.25, 0.25, 0.8041], ["O", "2b", 0.75, 0.25, 0.5]], "relaxed_in": "r²SCAN", "starting_structure": "a calculated one from the Open Quantum Materials Database"}, "ground_state": {"method": "r²SCAN", "program": "dft", "energy_above_hull_meV_per_atom": 416, "band_gap_eV": 0.0, "magnetic_order": "none"}, "run_times": {"this_property": ["HSE06 single point with band energies (8 atoms, 128 k-points, bands at 4 k-points): 14 s on 16 vCPUs (AMD EPYC).", "HSE06 single point (8 atoms, 128 k-points): 10 s on 16 vCPUs (AMD EPYC).", "Together these used 6.4 vCPU-minutes."]}}